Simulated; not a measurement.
{"formula": "K2Ni2(SO4)3", "space_group": "P2_13", "property": "lattice thermal conductivity", "of": {"temperature_K": 300}, "method": {"name": "the phonons' Boltzmann equation with three-phonon, four-phonon and isotope scattering but none by spins, and wave-like tunnelling between branches, on forces from r²SCAN+U", "program": "The DFT code, phono3py 4.13 and FourPhonon 1.3, with our own scripts for the force constants", "known_error": "In our tests near 300 K, some in PBEsol, crystals that were too anharmonic for this method or had imaginary modes came out at 0.3 to 4 times the measured value."}, "notes": ["An element's sites are numbered in the order in which the structure lists them.", "Wavevectors q are in the reciprocal axes of the conventional cell.", "The remaining notes are on the crystal's structure and ground state.", "In our tests on oxides of divalent Mn or Ni, the gap in r²SCAN with a U was mostly too narrow, by up to 1.8 eV.", "r²SCAN+U can choose the wrong magnetic order, or give one to a crystal that really has none."], "caution": "Some of these results are doubtful; see the notes after them.", "values": {"conductivity_W_per_m_K": null}, "structure": {"cell": {"a": 9.853}, "sites": [["K", "4a", 0.0499, 0.0499, 0.0499], ["K", "4a", 0.8151, 0.8151, 0.8151], ["Ni", "4a", 0.3358, 0.3358, 0.3358], ["Ni", "4a", 0.5938, 0.5938, 0.5938], ["S", "12b", 0.0207, 0.2175, 0.3774], ["O", "12b", 0.0049, 0.5547, 0.7562], ["O", "12b", -0.0003, 0.0757, 0.3308], ["O", "12b", 0.0357, 0.8101, 0.2256], ["O", "12b", 0.096, 0.8349, 0.7422]], "relaxed_in": "r²SCAN+U (U = 2.4 eV on Ni)", "starting_structure": "a measured one from the Crystallography Open Database"}, "ground_state": {"method": "r²SCAN+U", "program": "dft", "energy_above_hull_meV_per_atom": 0, "magnetic_order": "antiferromagnetic", "kind_of_order_is_decided_in_this_method": false}, "notes_on_the_results": {"notes": ["The conductivity isn't settled, since at 300 K the calculated widths of its phonons are on average 17.8% of their frequencies, counting none as over 100%, and we trust this perturbation theory only up to 8%. Without four-phonon scattering, whose calculated rates are unsure once they are so high, the mean width would be 8.5%. The fitted force constants give no imaginary phonon.", "The solution itself came to 0.78 W/(m K), as a mean over directions. That and the figures below may be far off, and count as no values. In our tests, crystals that were too anharmonic mostly came out at 0.4 to 0.9 times their measured conductivities, but CuI at 4 times. The force constants were fitted to the forces in 24 randomly displaced supercells, with Born charges found by perturbation theory with PBEsol+U, on the crystal as relaxed in that, with a U of 6.2 eV on Ni.", "The forces are those of the antiferromagnetic state that was calculated, at 0 K. Its spins then have less symmetry than the crystal, so the fit averages the force constants over their domains, and misses the harmonic forces by 0.3%. Heat that the spins carry is left out, and so is their scattering of phonons. That scattering would lower the lattice's part, above all where the spins are disordered. In our test at 300 K, MnF₂, MnO and MnTe, and NiO and Fe₂O₃ with a U, came out at 0.7 to 1.4 times their measured conductivities, but Cr₂O₃ at 3.4 times.", "The heat capacity is 2.24 MJ/(m³ K). In displacements as large as classical thermal motion's, the cubic forces are 13% of the harmonic ones. The strongest bonds set that figure, which says little of a loosely held atom. Over all the modes, most of which carry little heat, the phonons' widths are on average 17.8% of their frequencies, and would be 8.5% without four-phonon scattering. Four-phonon collisions make 31% of the scattering of those that carry the heat.", "Half of the heat is carried by phonons below 41 cm⁻¹, and nine tenths below 262, in a spectrum that reaches 1240 and whose widest gap runs from 648 to 1019. Half is carried by free paths of over 1.8 nm, in modes that hold 0.27% of the heat capacity. Half is carried by phonons that are faster than 2.8 km/s, and half by those that live longer than 0.69 ps. These medians follow whichever modes still carry the heat, so more scattering can raise them.", "By frequency, in steps of 50 cm⁻¹ from zero, the shares of the heat are 55, 19, 7, 5, 5 and 6%, with 5% above 300. By branch, counted from the lowest at each wavevector, the first 6 carry 23, 24, 5, 1, 2 and 2%, and the other 222 together 43%.", "These are the 8 modes with the largest shares of the heat on this mesh of 125 wavevectors, each with its number of equivalent wavevectors, its frequency, speed and lifetime, and their joint share: branch 2 at q = (1/5, 0, 0), ×6, 23 cm⁻¹, 3.1 km/s, 5.8 ps, 20.5%; branch 1 at q = (1/5, 0, 0), ×6, 21 cm⁻¹, 3.2 km/s, 4.3 ps, 16.7%; branch 1 at q = (1/5, 1/5, 0), ×12, 31 cm⁻¹, 3.0 km/s, 1.0 ps, 5.8%; branch 2 at q = (1/5, 1/5, 0), ×12, 34 cm⁻¹, 3.1 km/s, 0.58 ps, 3.6%; branch 3 at q = (1/5, 1/5, 1/5), ×8, 41 cm⁻¹, 2.8 km/s, 1.1 ps, 3.2%; branch 11 at q = (1/5, 1/5, 1/5), ×8, 70 cm⁻¹, 3.2 km/s, 0.56 ps, 2.2%; branch 3 at q = (1/5, 0, 0), ×6, 40 cm⁻¹, 4.3 km/s, 0.24 ps, 1.6%; branch 6 at q = (1/5, 1/5, 0), ×12, 54 cm⁻¹, 2.5 km/s, 0.31 ps, 1.3%. The modes nearest Γ also stand for the longer waves that the mesh misses, so their shares, and those of the lowest frequencies, depend on the mesh. The four-phonon rates are sampled at random, so the lifetime and share of a mode that is scattered mostly that way can be far off.", "It would be 9% higher without four-phonon scattering, the same with one isotope of each element, and the same by relaxation times, which treat every collision as resisting the flow. Tunnelling between modes gives 87% of it, or 0.68 W/(m K), which is left out of the shares of the heat above. Our own correction for the longest sound waves, which phono3py's mesh samples poorly, gives 3% of the conductivity. In grains of 100 nm, whose walls scatter every phonon, it is 0.77 W/(m K), or 99% as much. That includes 0.68 W/(m K) of tunnelling, which was calculated again with the walls' scattering added to the modes' widths. Of the heat in those grains, tunnelling aside, half is carried below 49 cm⁻¹ and nine tenths below 266, and the lowest three branches carry 49%. Tunnelling isn't calculated again for the mean values without four-phonon scattering and with one isotope of each element, but is held at 0.68 W/(m K).", "By the fitted force constants, the lowest optical mode at Γ is 45 cm⁻¹, with 63% of its kinetic energy on O (25% on O3 and 18% on O1) and 20% on Ni (10% on Ni2); and the lowest mode of the waves that double the cell, at M, is 41 cm⁻¹, with 77% of its kinetic energy on O (24% on O1 and 19% on O4) and 11% on Ni. A mode can be low because its atoms are heavy, so these shares needn't show which atom is held most loosely.", "At 300 K its phonons are strongly damped. Heat then also shifts their frequencies, which is left out, and can change the value by a third or more. The widths and the four-phonon share may be too high, and the conductivity too low, since the crystal has stiff bonds, with phonons up to 1240 cm⁻¹, and where such bonds swing, as in a molecular ion, this method can overstate four-phonon scattering.", "A separate calculation of its harmonic spectrum, by frozen waves, found no imaginary mode at its own wavevectors.", "The remaining notes are on the crystal's structure and ground state.", "The magnetic order is undecided, since the lowest states are too close to rank with confidence."]}, "run_times": {"this_property": ["Drawing of randomly displaced supercells: 6 s on 4 vCPUs (AMD EPYC).", "r²SCAN+U single point, 28 runs (spin-polarised): from 37 s (304 atoms, 1 k-point) to 5.2 min (380 atoms, 2 k-points) on 16 vCPUs, summing to 68 min.", "PBEsol+U single point, 2 runs (76 atoms, spin-polarised): 2.0 min (54 k-points) and 2.3 min (3×3×3 k-mesh) on 16 vCPUs (Intel Xeon).", "PBEsol+U relaxation (76 atoms, 3×3×3 k-mesh, spin-polarised, 6 steps): 3.7 min on 16 vCPUs (Intel Xeon).", "PBEsol+U single point with band energies, 2 runs (76 atoms, 54 k-points, spin-polarised): 5.1 min (bands at 36 k-points) and 8.2 min (bands at 59 k-points) on 16 vCPUs (Intel Xeon).", "PBEsol+U DFPT permittivity and Born charges with their ground state (76 atoms, 3×3×3 k-mesh, further k-points of its own for the field's response, spin-polarised): 5.7 min on 16 vCPUs (AMD EPYC).", "phono3py and FourPhonon, phonon Boltzmann transport with three-phonon scattering and randomly sampled four-phonon processes, after a fit of force constants to given forces (76 atoms, 125 three-phonon q-points): 12 min on 32 vCPUs (AMD EPYC).", "Together these used 32 vCPU-hours."]}}